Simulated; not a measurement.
{"formula": "Ca2MgMnSe4", "space_group": "P2/m", "property": "infrared spectrum", "method": {"name": "r²SCAN, from the harmonic vibrations at Γ and the Born charges, with those charges from Berry phases, and with the electronic permittivity in PBEsol+U (U = 3.9 eV on Mn)", "program": "dft", "known_error": "In our tests of r²SCAN on 200 measured infrared and Raman lines of 41 crystals, half of the frequencies were within 1.6% and nine in ten within 7%, soft ones worst, but no intensity was compared with a measurement; none of those tests was on a magnet."}, "notes": ["By symmetry, the optical modes are 4Ag + 2Bg, seen in Raman spectra alone; and 5Au + 10Bu, seen in infrared spectra alone.", "Only a few kinds of bond are examined in naming a mode's motion, so it may also stretch others.", "The lines are at their harmonic, transverse frequencies. Stability away from Γ wasn't calculated. Intensities are areas, averaged over directions and for a mole of the formula as it's written. A relative one has the largest as 100, and is null where symmetry forbids the line. Brackets give the direction of the field that is absorbed. Only the main shares of the kinetic energy are given.", "The remaining notes are on the crystal's structure and ground state.", "r²SCAN can choose the wrong magnetic order, or give one to a crystal that really has none."], "caution": "Some of these results are doubtful; see the notes after them.", "values": {"infrared_active_lines": 15, "strongest_line_cm-1": 177, "its_intensity_km_per_mol": 726, "total_intensity_km_per_mol": 2790, "highest_polar_longitudinal_frequency_cm-1": 285, "lines": [{"frequency_cm-1": 81, "symmetry": "Au (∥ b)", "relative_intensity": 2, "raman_active": false, "kinetic_energy": "Se 48%, Mn 34%"}, {"frequency_cm-1": 82, "symmetry": "Bu (⊥ b)", "relative_intensity": 0, "raman_active": false, "kinetic_energy": "Se 62%, Ca 22%"}, {"frequency_cm-1": 108, "symmetry": "Bu (⊥ b)", "relative_intensity": 13, "raman_active": false, "kinetic_energy": "Mn 77%", "motion": "stretches Mn–Se"}, {"frequency_cm-1": 110, "symmetry": "Au (∥ b)", "relative_intensity": 16, "raman_active": false, "kinetic_energy": "Mn 53%, Se 30%, Ca 16%", "motion": "stretches Mn–Se"}, {"frequency_cm-1": 112, "symmetry": "Ag", "relative_intensity": null, "raman_active": true, "kinetic_energy": "Se 100%"}, {"frequency_cm-1": 112, "symmetry": "Bg", "relative_intensity": null, "raman_active": true, "kinetic_energy": "Se 100%"}, {"frequency_cm-1": 117, "symmetry": "Ag", "relative_intensity": null, "raman_active": true, "kinetic_energy": "Se 100%"}, {"frequency_cm-1": 117, "symmetry": "Bg", "relative_intensity": null, "raman_active": true, "kinetic_energy": "Se 100%"}, {"frequency_cm-1": 128, "symmetry": "Bu (⊥ b)", "relative_intensity": 9, "raman_active": false, "kinetic_energy": "Mn 38%, Se 32%, Ca 25%", "motion": "stretches Mn–Se"}, {"frequency_cm-1": 134, "symmetry": "Bu (⊥ b)", "relative_intensity": 16, "raman_active": false, "kinetic_energy": "Se 46%, Mn 23%, Mg 18%", "motion": "stretches Mn–Se"}, {"frequency_cm-1": 161, "symmetry": "Au (∥ b)", "relative_intensity": 0, "raman_active": false, "kinetic_energy": "Mg 56%, Ca 44%", "motion": "stretches Mg–Se"}, {"frequency_cm-1": 169, "symmetry": "Ag", "relative_intensity": null, "raman_active": true, "kinetic_energy": "Se 100%"}, {"frequency_cm-1": 171, "symmetry": "Ag", "relative_intensity": null, "raman_active": true, "kinetic_energy": "Se 100%"}, {"frequency_cm-1": 171, "symmetry": "Bu (⊥ b)", "relative_intensity": 52, "raman_active": false, "kinetic_energy": "Ca 59%, Se 25%"}, {"frequency_cm-1": 177, "symmetry": "Au (∥ b)", "relative_intensity": 81, "raman_active": false, "kinetic_energy": "Ca 65%, Se 25%"}, {"frequency_cm-1": 177, "symmetry": "Bu (⊥ b)", "relative_intensity": 100, "raman_active": false, "kinetic_energy": "Ca 50%, Se 26%, Mg 23%"}, {"frequency_cm-1": 188, "symmetry": "Bu (⊥ b)", "relative_intensity": 42, "raman_active": false, "kinetic_energy": "Ca 45%, Se 32%, Mg 23%", "motion": "stretches Mg–Se"}, {"frequency_cm-1": 191, "symmetry": "Au (∥ b)", "relative_intensity": 30, "raman_active": false, "kinetic_energy": "Ca 45%, Se 30%, Mg 24%", "motion": "stretches Mg–Se"}, {"frequency_cm-1": 202, "symmetry": "Bu (⊥ b)", "relative_intensity": 15, "raman_active": false, "kinetic_energy": "Ca 39%, Se 32%, Mg 28%", "motion": "stretches Mg–Se"}, {"frequency_cm-1": 253, "symmetry": "Bu (⊥ b)", "relative_intensity": 5, "raman_active": false, "kinetic_energy": "Ca 58%, Mg 28%"}, {"frequency_cm-1": 274, "symmetry": "Bu (⊥ b)", "relative_intensity": 5, "raman_active": false, "kinetic_energy": "Ca 50%, Mg 44%", "motion": "stretches Mg–Se"}]}, "structure": {"cell": {"a": 6.968, "b": 4.032, "c": 6.986, "beta": 109.55}, "sites": [["Ca", "1a", 0, 0, 0], ["Ca", "1f", 0, 0.5, 0.5], ["Mg", "1e", 0.5, 0.5, 0], ["Mn", "1g", 0.5, 0, 0.5], ["Se", "2m", 0.2706, 0, 0.7565], ["Se", "2n", 0.2716, 0.5, 0.2579]], "relaxed_in": "r²SCAN", "starting_structure": "a calculated one from the Alexandria database"}, "ground_state": {"method": "r²SCAN", "program": "dft", "energy_above_hull_meV_per_atom": 43, "magnetic_order": "antiferromagnetic"}, "notes_on_the_results": {"notes": ["Those differ slightly, which adds to the error of any difference between the runs, and can by itself fail a check.", "HSE06 gave no electronic permittivity. The response to a field didn't converge with the k-points of our usual mesh, and no finer one was run. So PBEsol stood in for HSE06, with a U of 3.9 eV on Mn. In our tests PBEsol+U's value was 8 to 34% above HSE06's in seven magnets, and 81% in one with a narrow gap, so it doesn't compare well with another crystal's in HSE06.", "The second strongest line, at 177 cm⁻¹, is 81% as strong as the strongest, so a small error could make them change places.", "The Born charges, as means over directions and each element's atoms, are 2.41 for Ca, 2.40 for Mg, 2.55 for Mn and −2.44 for Se.", "The remaining notes are on the crystal's structure and ground state.", "Without a U, the gap in r²SCAN of a compound with moments on an open d shell can be several times too narrow."]}, "run_times": {"this_property": ["r²SCAN finite-difference Γ-point phonons with their ground state (16 atoms, 40 k-points, spin-polarised): 2.0 min on 16 vCPUs (AMD EPYC).", "r²SCAN single point with Berry-phase polarisation, 17 runs (16 atoms, 105 k-points, spin-polarised): 6 to 72 s each on 16 vCPUs, summing to 12 min.", "HSE06 single point (16 atoms, 12 k-points, spin-polarised): 14 s on 16 vCPUs (AMD EPYC).", "HSE06 DFPT permittivity and Born charges with their ground state (16 atoms, 12 k-points, spin-polarised): 12 min on 32 vCPUs (AMD EPYC).", "PBEsol+U single point (16 atoms, 30 k-points, spin-polarised): 15 s on 4 vCPUs (AMD EPYC).", "PBEsol+U single point (16 atoms, 120 k-points, spin-polarised): 25 s on 16 vCPUs (Intel Xeon).", "PBEsol+U single point with band energies, 2 runs (16 atoms, 120 k-points, spin-polarised): 25 s (bands at 21 k-points) and 55 s (bands at 68 k-points) on 16 vCPUs (Intel Xeon).", "PBEsol+U DFPT permittivity and Born charges with their ground state (16 atoms, 12 k-points, spin-polarised): 2.7 min on 16 vCPUs (Intel Xeon).", "PBEsol+U DFPT permittivity and Born charges with their ground state (16 atoms, 40 k-points, further k-points of its own for the field's response, spin-polarised): 41 s on 16 vCPUs (AMD EPYC).", "Together these used 12 vCPU-hours."]}}